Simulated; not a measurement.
{"formula": "Ca3(BO3)As", "space_group": "P6_3/mmc", "property": "refractive index and optical absorption", "method": {"name": "r²SCAN by independent particles, moved to HSE06's gap, without excitons, local fields, phonons or spin–orbit coupling", "program": "dft", "known_error": "In our tests on 54 crystals with direct gaps over 1.2 eV, it missed the refractive index measured below the gap by 3% on average, while Abbe numbers were about a quarter too high, and absorption near the edge was often only half the measured."}, "notes": ["Local fields, which are strong in a molecule or a molecular ion, would lower the index most along its bonds, and can halve the birefringence.", "The onsets share the error of HSE06's gap. In our tests on 150 semiconductors to which it gave 1 to 4 eV, HSE06 missed the measured gap by 0.3 eV on average, and was up to about 1 eV too narrow in ionic ones.", "The remaining notes are on the crystal's structure and ground state.", "The gap in r²SCAN is typically 20 to 30% too narrow, by our tests."], "caution": "Some of these results are doubtful; see the notes after them.", "values": {"refractive_index_at_long_wavelengths": 2.21, "electronic_permittivity": 4.91, "refractive_index_at_589_nm": 2.39, "refractive_index_at_589_nm_by_polarisation": {"across c": 2.45, "along c": 2.27}, "birefringence_at_long_wavelengths": 0.109, "birefringence_at_589_nm": 0.178, "abbe_number": 8.2, "onset_of_direct_absorption_at_1_per_μm_eV": 3.08, "onset_above_band_gap_eV": 0.02, "onset_of_direct_absorption_at_10_per_μm_eV": 3.34, "direct_absorption_at_589_nm_per_μm": 0, "efficiency_of_an_ideal_solar_cell_0.5_μm_thick_by_direct_absorption_percent": 3.7}, "structure": {"cell": {"a": 5.072, "c": 12.116}, "sites": [["Ca", "2b", 0, 0, 0.25], ["Ca", "4f", "1/3", "2/3", 0.6057], ["B", "2c", "1/3", "2/3", 0.25], ["As", "2a", 0, 0, 0], ["O", "6h", 0.4891, 0.9782, 0.25]], "relaxed_in": "r²SCAN", "starting_structure": "a calculated one, made by putting other elements into a structure from the Materials Project or the Crystallography Open Database and relaxing it with the learned potential PET-OMat"}, "ground_state": {"method": "r²SCAN", "program": "dft", "energy_above_hull_meV_per_atom": 0, "magnetic_order": "none"}, "notes_on_the_results": {"notes": ["Every transition is moved up by 0.20 eV, which makes the least direct gap 3.05 eV, as in HSE06. That is also its band gap.", "The transition across r²SCAN's least direct gap, at Γ, is allowed: its Kane energy 2|p|²/m is 6.39 eV, as a mean over polarisations (9.6 across c and 0.00 along c). That is summed over the 2 transitions within about 0.03 eV of the lowest.", "Some polarisation reaches 1 per μm at 3.06 eV, and at 3.28 eV all of them do, a spread of 0.22 eV. By axis, it is first reached at 3.06 eV across c and 3.28 eV along c.", "Up to 10 eV, the mean ε₂, smoothed, has peaks of 8.2 at 3.7 eV, 6.7 at 4.7 eV, 6.0 at 5.3 eV and 4.4 at 6.9 eV.", "Sunlight (AM1.5G) offers 1.6 mA/cm² above the band gap of 3.05 eV, of which a film 500 nm thick on a mirror, with no reflection at its front, absorbs 1.5. With only the radiative loss of a perfect absorber with that gap, a film's efficiency would be 3.7%.", "Spin–orbit coupling, which is left out, narrows the band gap by 0.06 eV, and may move the onsets by as much."]}, "run_times": {"this_property": ["HSE06 single point with band energies (16 atoms, 50 k-points, bands at 4 k-points): 35 s on 16 vCPUs (AMD EPYC).", "r²SCAN single point with independent-particle optics, 2 runs (16 atoms, 108 k-points): 18 s (1 k-point for the optics, 58 empty bands) and 6.3 min (85 empty bands) on 4 vCPUs (AMD EPYC).", "Together these used 36 vCPU-minutes."]}}